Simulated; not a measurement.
{"formula": "Ta4SiTe4", "space_group": "Pbam", "property": "vacancy", "of": {"defect": "Ta vacancy", "site": ["Ta", "4g", 0.0616, 0.1185, 0], "charge": 0}, "method": {"name": "r²SCAN+rVV10 supercell, relaxed in a fixed cell", "program": "dft", "known_error": "In 25 pure metals the vacancy's energy was 0.3 eV from the measured one on average and up to 1.1 eV off; no alloy or metallic compound was checked, and of magnetic compounds only two oxides, whose O vacancies were 0.3 and 0.9 eV too high."}, "notes": ["It is in a supercell of 72 atoms that repeats every 9.6 Å.", "In the compound the chemical potential of Ta is at most its element's, and wherever it is lower, the vacancy costs less by as much.", "An element's sites are numbered in the order in which the structure lists them.", "The values leave out spin–orbit coupling.", "The remaining notes are on the crystal's structure and ground state.", "The ground state's band edges weren't searched for again with spin–orbit coupling, so its gap with that may be too wide. The ground state's two gaps alone don't show whether spin–orbit coupling has inverted the bands."], "caution": "The crystal's structure or ground state is in some doubt; see the notes after the results.", "structure": {"cell": {"a": 10.658, "b": 18.458, "c": 4.791}, "sites": [["Ta", "4g", 0.0616, 0.1185, 0], ["Ta", "4g", 0.2064, 0.9654, 0], ["Ta", "4h", 0.1024, 0.8915, 0.5], ["Ta", "4h", 0.189, 0.0595, 0.5], ["Si", "4e", 0, 0, 0.25], ["Te", "4g", 0.1715, 0.6028, 0], ["Te", "4g", 0.1761, 0.8127, 0], ["Te", "4h", 0.1037, 0.2059, 0.5], ["Te", "4h", 0.1437, 0.4385, 0.5]], "relaxed_in": "r²SCAN+rVV10", "starting_structure": "a measured one from the Crystallography Open Database"}, "values": {"formation_energy_with_its_atom_put_in_its_element_eV": 3.28, "the_same_with_no_atom_moved_eV": 3.54, "element_as": "bcc Ta (space group Im-3m)", "change_of_net_moment_muB": 0.0}, "ground_state": {"method": "r²SCAN+rVV10", "program": "dft", "energy_above_hull_meV_per_atom": 0, "magnetic_order": "none"}, "notes_on_the_results": {"notes": ["Of the sites that DFT relaxed, the cheapest is Ta1.", "Relaxing moves the nearest atoms: 2 Si by 0.07 Å inwards; 4 Te by between 0.10 Å inwards and 0.08 Å outwards; 4 Ta by 0.07 Å inwards on average.", "A learned potential (PET-OMat) gave DFT its first guesses, and found no other low minimum by pushing the atoms around this vacancy. Also relaxed: Ta3, 0.01 eV higher (its largest move is Te's 0.11 Å); Ta4, 0.05 eV higher (its largest move is Te's 0.13 Å); Ta2, 0.05 eV higher (its largest move is Te's 0.14 Å).", "The remaining notes are on the crystal's structure and ground state.", "The ground state's bands, in r²SCAN+rVV10, touch or overlap only slightly, and that functional can close a real gap."]}, "run_times": {"this_property": ["The learned potential PET-OMat, relaxations of a supercell with a vacancy (71 atoms, 4 defect positions): 67 s on 16 vCPUs (AMD EPYC).", "r²SCAN+rVV10 relaxation in a fixed cell, 5 runs (8 k-points): from 52 s (72 atoms, 5 steps) to 2.0 min (71 atoms, 7 steps) on 16 vCPUs, summing to 6.5 min.", "r²SCAN+rVV10 single point, 18 runs: from 14 s (36 atoms, 16 k-points) to 3.7 min (71 atoms, 72 k-points) on 16 vCPUs (AMD EPYC), summing to 29 min.", "Together these used 9.7 vCPU-hours.", "Its runs, timed or not, include those on the perfect crystal, but not any shared ones behind its element's energy."]}}